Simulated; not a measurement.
{"formula": "BaRhIn", "space_group": "P2_13", "property": "orbital make-up of the electronic states", "method": {"name": "r²SCAN, with Löwdin's projections of the states", "program": "our DFT code", "known_error": "In our tests on 61 crystals, our DFT code and VASP agreed within 0.05 eV on a centre and 1 point on a share nine times in ten, but another choice of orbitals often changes a share by 10 to 60% of itself, and typically moves a centre by 0.1 eV, or by 0.3 for an early metal's d and 0.7 for a metal's p."}, "notes": ["Our DFT code projects the states on free atoms' orbitals, made orthogonal by Löwdin's method, and our own script averages over energy, so counts and shares are approximate.", "A shell's centre is the mean energy of the middle 80% of its filled states, over all its element's atoms, and its marks are the means around their 10% and 90% points. Its count includes its share of the bonds, so a formally empty shell has one too.", "Energies are from the Fermi level, and states are counted down to −12 eV, or −17 for Ba 5p, In 5s and In 5p. A shell may have gaps between its marks, so its centre is a mean and needn't be a level. Weight in a distant band can pull a mark far out, and the centre too.", "Densities of states are of both spins, and are converged to about 5%, except beside narrow peaks and in dips. Those at the Fermi level are averaged over about 0.1 eV, so beside a steep edge they take in its tail.", "The rest of the states lies in shells that aren't named, such as most elements' outer s, or in no orbital, as between the atoms. Most metals' empty p shells aren't projected on, so their neighbours' counts and shares take in part of that weight.", "The empty d shell of Ba is projected on for the shares, and not for the counts.", "The d shell of Ba is wide enough to take in part of the neighbours' states, so its weight at the Fermi level can be too high.", "These states are calculated without spin–orbit coupling, which would split Ba 5p and In 5p."], "structure": {"cell": {"a": 7.111}, "sites": [["Ba", "4a", 0.0786, 0.0786, 0.0786], ["Rh", "4a", 0.8175, 0.8175, 0.8175], ["In", "4a", 0.4086, 0.4086, 0.4086]], "relaxed_in": "r²SCAN", "starting_structure": "a calculated one from the Alexandria database"}, "values": {"filled_shells": {"Ba 5p": {"electrons_per_atom": 5.9, "centre_eV": -13.79, "lower_mark_eV": -14.0, "upper_mark_eV": -13.7}, "Rh 4d": {"electrons_per_atom": 8.7, "centre_eV": -1.81, "lower_mark_eV": -2.7, "upper_mark_eV": -1.2}, "In 5s": {"electrons_per_atom": 1.4, "centre_eV": -5.6, "lower_mark_eV": -6.3, "upper_mark_eV": -2.9}, "In 5p": {"electrons_per_atom": 2.2, "centre_eV": -2.04, "lower_mark_eV": -4.6, "upper_mark_eV": -0.3}}, "states_at_the_fermi_level_per_eV_per_atom": 0.54, "mean_states_per_eV_per_atom_in_ranges_from_the_fermi_level": {"−1.5 to 0 eV": 0.9, "−0.3 to 0 eV": 0.46, "0 to 0.3 eV": 0.73, "0 to 1.5 eV": 0.66}, "shares_at_the_fermi_level_percent": {"In 5p": 35, "Rh 4d": 26, "Ba 5d": 22, "In 5s": 4, "the rest": 12}, "states_at_the_fermi_level_per_eV_per_atom_of_its_element": {"Ba 5d": 0.36, "Rh 4d": 0.42, "In 5s": 0.072, "In 5p": 0.58}}, "ground_state": {"method": "r²SCAN", "program": "our DFT code", "energy_above_hull_meV_per_atom": 33, "magnetic_order": "none"}, "notes_on_the_results": {"notes": ["Within 1.5 eV of the Fermi level the density of states, per eV and atom and averaged over about 0.1 eV, is highest (4.60) at the lower end of that range. Within 1.5 eV of the Fermi level it is lowest (0.16) at −0.65 eV.", "The remaining notes are on the crystal's structure and ground state.", "The crystal lies 33 meV per atom above another structure of this formula, one from Alexandria in space group P2_1/c."]}, "run_times": {"this_property": ["Our DFT code, r²SCAN single point with density of states, 2 runs (12 atoms, 5×5×5 k-mesh, 10×10×10 k-mesh for the density of states): 56 to 89 s each on 16 vCPUs (Intel Xeon).", "Of these, the runs added for the analysis of the shells (methods run: r²SCAN) used 24 vCPU-minutes.", "Of these, the runs added for the analysis of the Fermi level (methods run: r²SCAN) used 15 vCPU-minutes.", "A calculation may also rest on runs that weren't added for it."]}}